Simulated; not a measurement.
{"formula": "Li4Ba3Bi4", "space_group": "Immm", "property": "relaxed structure and formation energy", "method": {"name": "r²SCAN+rVV10", "program": "our DFT code", "known_error": "On compounds with a large volume per atom in our tests, it missed measured formation enthalpies by 0.06 eV per atom and volumes by 1.7% on average. Its competing phases and elements may have used one too. Put on one zero, their energies agreed within 0.13 meV per atom in nine of ten, but about one magnetic run in fifty ended in another state."}, "notes": ["A learned potential took the relaxation's first steps, and DFT finished it. No distortion of lower symmetry was looked for, except any that an order of spins or orbitals brings, so the crystal may be unstable against one.", "The values with spin–orbit coupling rest on a further run, with no atom moved. All the others leave it out. In our tests on six compounds, our DFT code and VASP differed by 0.01 eV per atom on average in the coupling's effect on the formation energy.", "The hull is built from a list of measured and predicted phases of these elements, in the same method. Most of those were relaxed by a learned potential and then loosely by DFT, which in a few left the potential's cell as it was.", "Without spin–orbit coupling, which lowers free atoms of Tl, Pb, Bi and Po, the cohesive energy is too high.", "The states at the Fermi level are averaged over about 0.1 eV.", "A label such as Ba1 counts that element's sites, in the structure's order.", "The formation energy is relative to bcc Li, bcc Ba and rhombohedral Bi.", "Our list of phases has no other structure of this formula, so none was compared."], "structure": {"cell": {"a": 5.087, "b": 7.79, "c": 16.713}, "sites": [["Li", "8l", 0, 0.3075, 0.3248], ["Ba", "2a", 0, 0, 0], ["Ba", "4j", 0.5, 0, 0.3688], ["Bi", "4h", 0, 0.1929, 0.5], ["Bi", "4i", 0, 0, 0.2137]], "relaxed_in": "r²SCAN+rVV10", "before_relaxation": {"source": "a calculated one from the Materials Project", "space_group": "Immm", "cell": {"a": 5.135, "b": 7.852, "c": 16.87}, "sites": [["Li", "8l", 0, 0.307, 0.3252], ["Ba", "2a", 0, 0, 0], ["Ba", "4j", 0.5, 0, 0.3687], ["Bi", "4h", 0, 0.1925, 0.5], ["Bi", "4i", 0, 0, 0.2137]]}}, "values": {"formation_energy_eV_per_atom": -0.953, "energy_above_hull_meV_per_atom": 0, "cohesive_energy_eV_per_atom": 3.08, "band_gap_eV": 0.0, "states_at_fermi_level_per_eV_per_atom": 0.14, "unenhanced_sommerfeld_coefficient_mJ_per_K2_per_mol_of_atoms": 0.32, "density_g_per_cm3": 6.4, "volume_Å3_per_atom": 30.1, "magnetic_order": "none", "formation_energy_with_spin_orbit_eV_per_atom": -0.942, "band_gap_with_spin_orbit_eV": 0.0, "states_at_fermi_level_with_spin_orbit_per_eV_per_atom": 0.16, "dimensions_of_bonding": 3, "is_polar": false, "nearest_neighbours_Å": {"Li–Li": 3.0, "Bi–Bi": 3.01, "Li–Bi": 3.02, "Ba–Bi": 3.49, "Li–Ba": 3.57}, "neighbours": {"Li": "1 Li at 3.00 Å, 4 Bi (2 at 3.02, 1 at 3.03 and 1 at 3.06 Å) and 3 Ba at 3.57 Å", "Ba1": "6 Bi (4 at 3.49 and 2 at 3.57 Å), 8 Li at 4.16 Å and 4 Ba at 4.47 Å", "Ba2": "6 Li at 3.57 Å, 8 Bi (2 at 3.63, 4 at 3.68 and 2 at 4.13 Å) and 3 Ba (1 at 4.39 and 2 at 4.47 Å)", "Bi1": "1 Bi at 3.01 Å, 2 Li at 3.06 Å and 6 Ba (2 at 3.49 and 4 at 3.68 Å)", "Bi2": "6 Li (4 at 3.02 and 2 at 3.03 Å) and 5 Ba (1 at 3.57, 2 at 3.63 and 2 at 4.13 Å)"}, "lowest_mixture_of_other_formulas": [{"formula": "LiBaBi", "space_group": "P6_3/mmc", "share_of_atoms": 0.545, "formation_energy_eV_per_atom": -1.034, "structure_is_by_analogy": true}, {"formula": "Li2BaBi2", "space_group": "P4/nmm", "share_of_atoms": 0.455, "formation_energy_eV_per_atom": -0.837, "structure_is_from": "OQMD"}], "energy_above_that_mixture_meV_per_atom": -8}, "notes_on_the_results": {"notes": ["The relaxed crystal is itself among the listed phases, one from the Materials Project, and the Materials Project or the COD lists a sample in its space group.", "No moments survive from a start with parallel spins.", "It has no gap, as the valence and conduction bands overlap, by at least 0.36 eV.", "With spin–orbit coupling it has no gap, as the valence and conduction bands overlap by at least 0.36 eV. Without it there is none, as they overlap by at least 0.36 eV. The two overlaps come from different k-points, so a change in them needn't all be the coupling's."]}, "run_times": {"relaxation_and_ground_state": ["Our DFT code, r²SCAN+rVV10 single point, 2 runs (11 atoms): 11 s (120 k-points, light settings) and 15 s (36 k-points, spin-polarised) on 4 vCPUs (AMD EPYC).", "Our DFT code, r²SCAN+rVV10 single point, 2 runs (11 atoms): 8 s (120 k-points, spin-polarised, light settings) and 9 s (320 k-points) on 16 vCPUs (AMD EPYC).", "Our DFT code, r²SCAN+rVV10 relaxation (11 atoms, 135 k-points, 5 steps): 13 s on 16 vCPUs (AMD EPYC).", "Our DFT code, r²SCAN+rVV10 single point with band energies, 4 runs (11 atoms, 135 k-points): from 7 s (bands at 29 k-points) to 19 s (bands at 410 k-points) on 16 vCPUs (AMD EPYC), summing to 51 s.", "Our DFT code, r²SCAN+rVV10 single point with density of states (11 atoms, 72 k-points, 576-point k-mesh for the density of states): 11 s on 16 vCPUs (AMD EPYC).", "Our DFT code, r²SCAN+rVV10+SOC single point with density of states (11 atoms, 72 k-points, 576-point k-mesh for the density of states): 37 s on 16 vCPUs (AMD EPYC).", "Our DFT code, r²SCAN+rVV10+SOC single point with band energies (11 atoms, 72 k-points, bands at 11 k-points): 16 s on 16 vCPUs (AMD EPYC).", "Together these used 40 vCPU-minutes."]}}